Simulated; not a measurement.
{"formula": "AsP", "space_group": "C2/m", "property": "band gap", "method": {"name": "HSE06, without phonons or spin–orbit coupling, but for the values that name the coupling", "program": "dft", "known_error": "In our tests on 27 semiconductors to which it gave under 1 eV, HSE06 missed the measured gap by 0.2 eV on average."}, "notes": ["HSE06's band edges were sought on its k-mesh, at points where the ground state's bands lie at or near their edges, and where its own levels pointed to a narrower gap. So a place that symmetry doesn't fix is usually taken from those bands, and is only rough.", "The change that spin–orbit coupling makes to the gap is from HSE06 made self-consistent with it.", "Coordinates of k are in the reciprocal axes of the conventional cell."], "caution": "The crystal's structure or ground state is in some doubt; see the notes after the results.", "values": {"band_gap_eV": 0.26, "gap_type": "indirect", "valence_top_at": "zone-boundary point k = (1, 0, 0)", "conduction_bottom_at": "near k = (0.47, 0, 0.28)", "least_direct_gap_eV": 0.58, "least_direct_gap_at": "near k = (0.72, 0, 0.21)", "band_gap_with_spin_orbit_eV": 0.25, "least_direct_gap_with_spin_orbit_eV": 0.57}, "measured": ["Measured on AsP (alloy, Cmce): band gap 0.23 eV (FTIR absorption).", "Measured on P0.5As0.5 (alloy, Cmce): band gap 0.26 eV (absorption edge from polarised infrared reflection)."], "structure": {"cell": {"a": 10.958, "b": 3.417, "c": 5.94, "beta": 122.3}, "sites": [["As", "4i", 0.1722, 0, 0.338], ["P", "4i", 0.3127, 0, 0.143]], "relaxed_in": "r²SCAN+rVV10", "starting_structure": "a calculated one from the Alexandria database"}, "ground_state": {"method": "r²SCAN+rVV10", "program": "dft", "energy_above_hull_meV_per_atom": 56, "band_gap_eV": 0.0, "magnetic_order": "none"}, "notes_on_the_results": {"notes": ["The remaining notes are on the crystal's structure and ground state.", "Another structure of this formula, one from the Materials Project in space group C2/m too but with its atoms arranged differently, lies 31 meV per atom below the crystal.", "The ground state's bands, in r²SCAN+rVV10, touch or overlap only slightly, and that functional can close a real gap."]}, "run_times": {"this_property": ["HSE06 single point with band energies, 4 runs (4 atoms, 189 k-points): from 14 s (bands at 10 k-points) to 16 s (bands at 11 k-points) on 16 vCPUs (AMD EPYC), summing to 62 s.", "r²SCAN+SOC single point with band energies (4 atoms, 288 k-points, with a search for the band edges over many further k-points): 9 s on 16 vCPUs (AMD EPYC).", "HSE06+SOC single point with band energies, 3 runs (4 atoms, 189 k-points): from 70 s (bands at 11 k-points) to 80 s (bands at 3 k-points) on 16 vCPUs (AMD EPYC), summing to 3.8 min.", "r²SCAN single point, 2 runs (4 atoms): 4 s (108 k-points) and 8 s (384 k-points) on 4 vCPUs (AMD EPYC).", "r²SCAN single point (4 atoms, 2,304 k-points): 10 s on 16 vCPUs (AMD EPYC).", "r²SCAN single point with band energies, 2 runs (4 atoms, 560 k-points): 8 s (bands at 614 k-points) and 15 s (bands at 2,242 k-points) on 16 vCPUs (AMD EPYC).", "r²SCAN single point with band energies, 2 runs (4 atoms, 560 k-points): 9 s (bands at 15 k-points) and 11 s (bands at 30 k-points) on 4 vCPUs (AMD EPYC).", "Together these used 91 vCPU-minutes."]}}